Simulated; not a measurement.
{"series": "Sb in the voids of amorphous Ta–N", "what_changes": "the share of N", "about": "These values are gathered from the members' own records, and the series may have further members that aren't given here. A pair of members is compared in the methods that have both. The methods disagree on it if two put it in opposite orders, each by more than any stated margin, and it's otherwise too close to tell if one is within that margin. Signs are counted likewise. A percentage is null where the mean size is within the margin. Agreement between methods doesn't show that they're right.", "quantities": [{"quantity": "the mean solution energy of an extra atom that was put into a void, against its element, in eV", "methods_and_checks": ["Plane-wave PAW DFT, on paths that a learned potential proposed, in cells of 100 to 120 atoms that learned potentials quenched. The other methods are single points on them, and PBEsol's and RPBE's are scaled to their own volumes. This missed its check. It rests on three loose measurements of Cu's activation energy, with a mark of 25% on average. The last probably includes the energy of solution, and our mean top over the element is 58% under it. We found no value that we could use for amorphous Ta–N, Ta–Si–N, Ti–Si–N, W–N or a carbide. In 32 scored cases in metallic glasses the same barrier was on average 53% off, and too low in all. So these single hops' barriers and rates shouldn't be taken for those of long-range diffusion. No solution energy was checked. Sites differ, so in nitrides and carbides a case's mean solution energy has a standard error of about 0.24 eV (34% of its typical size), and its mean barrier one of 0.23 eV (18%). In other hosts those are 0.16 eV (26%) and 0.18 eV (16%)."], "members": [{"member": "amorphous Ta₄N", "note": "In 1 of 6 places it took a host atom's site. Its record has doubts on 2 of 6 places.", "r²SCAN": -0.16, "PBEsol": -0.21, "RPBE": 0.05}, {"member": "amorphous Ta₂N", "note": "In 2 of 6 places it took a host atom's site. Its record has doubts on 4 of 6 places.", "r²SCAN": 0.61, "PBEsol": 0.36, "RPBE": 0.72}, {"member": "amorphous TaN", "note": "In 1 of 6 places it took a host atom's site. Its record has doubts on 2 of 6 places.", "r²SCAN": 1.97, "PBEsol": 1.58, "RPBE": 2.06}, {"member": "amorphous Ta₄N₅", "note": "Its record has doubts on 2 of 6 places.", "PBEsol": 1.18, "RPBE": 1.62}]}, {"quantity": "the mean barrier of the lowest single hop that was found from where it came to rest, in eV", "methods_and_checks": ["Plane-wave PAW DFT, on paths that a learned potential proposed, in cells of 100 to 120 atoms that learned potentials quenched. The other methods are single points on them, and PBEsol's and RPBE's are scaled to their own volumes. This missed its check. It rests on three loose measurements of Cu's activation energy, with a mark of 25% on average. The last probably includes the energy of solution, and our mean top over the element is 58% under it. We found no value that we could use for amorphous Ta–N, Ta–Si–N, Ti–Si–N, W–N or a carbide. In 32 scored cases in metallic glasses the same barrier was on average 53% off, and too low in all. So these single hops' barriers and rates shouldn't be taken for those of long-range diffusion. No solution energy was checked. Sites differ, so in nitrides and carbides a case's mean solution energy has a standard error of about 0.24 eV (34% of its typical size), and its mean barrier one of 0.23 eV (18%). In other hosts those are 0.16 eV (26%) and 0.18 eV (16%)."], "members": [{"member": "amorphous Ta₄N", "note": "In 1 of 6 places it took a host atom's site. Its record has doubts on 2 of 6 places.", "r²SCAN": 2.31, "PBEsol": 2.24, "RPBE": 2.14}, {"member": "amorphous Ta₂N", "note": "In 2 of 6 places it took a host atom's site. Its record has doubts on 4 of 6 places.", "r²SCAN": 2.1, "PBEsol": 2.16, "RPBE": 1.96}, {"member": "amorphous TaN", "note": "In 1 of 6 places it took a host atom's site. Its record has doubts on 2 of 6 places.", "r²SCAN": 3.24, "PBEsol": 3.31, "RPBE": 2.91}, {"member": "amorphous Ta₄N₅", "note": "Its record has doubts on 2 of 6 places.", "r²SCAN": 2.81, "PBEsol": 2.58, "RPBE": 2.54}], "agreement": {"margin": 0.05, "all methods": {"on_each_member's_sign": {"agree": 4, "disagree": 0}, "on_each_pair's_order": {"agree": 6, "disagree": 0}}, "PBEsol against r²SCAN": {"on_each_member's_sign": {"agree": 4, "disagree": 0}, "on_each_pair's_order": {"agree": 6, "disagree": 0}, "mean_difference": -0.0425, "mean_absolute_difference_as_percent_of_the_mean_size": 4.1, "mean_absolute_difference_in_changes_between_members_as_percent_of_their_mean_size": 26.3}, "RPBE against r²SCAN": {"on_each_member's_sign": {"agree": 4, "disagree": 0}, "on_each_pair's_order": {"agree": 6, "disagree": 0}, "mean_difference": -0.228, "mean_absolute_difference_as_percent_of_the_mean_size": 8.7, "mean_absolute_difference_in_changes_between_members_as_percent_of_their_mean_size": 17.1}}}, {"quantity": "the mean energy at that hop's top, against the guest's element, in eV", "methods_and_checks": ["Plane-wave PAW DFT, on paths that a learned potential proposed, in cells of 100 to 120 atoms that learned potentials quenched. The other methods are single points on them, and PBEsol's and RPBE's are scaled to their own volumes. This missed its check. It rests on three loose measurements of Cu's activation energy, with a mark of 25% on average. The last probably includes the energy of solution, and our mean top over the element is 58% under it. We found no value that we could use for amorphous Ta–N, Ta–Si–N, Ti–Si–N, W–N or a carbide. In 32 scored cases in metallic glasses the same barrier was on average 53% off, and too low in all. So these single hops' barriers and rates shouldn't be taken for those of long-range diffusion. No solution energy was checked. Sites differ, so in nitrides and carbides a case's mean solution energy has a standard error of about 0.24 eV (34% of its typical size), and its mean barrier one of 0.23 eV (18%). In other hosts those are 0.16 eV (26%) and 0.18 eV (16%)."], "members": [{"member": "amorphous Ta₄N", "note": "In 1 of 6 places it took a host atom's site. Its record has doubts on 2 of 6 places.", "r²SCAN": 2.16, "PBEsol": 2.03, "RPBE": 2.19}, {"member": "amorphous Ta₂N", "note": "In 2 of 6 places it took a host atom's site. Its record has doubts on 4 of 6 places.", "r²SCAN": 2.71, "PBEsol": 2.53, "RPBE": 2.68}, {"member": "amorphous TaN", "note": "In 1 of 6 places it took a host atom's site. Its record has doubts on 2 of 6 places.", "r²SCAN": 5.21, "PBEsol": 4.89, "RPBE": 4.97}, {"member": "amorphous Ta₄N₅", "note": "Its record has doubts on 2 of 6 places.", "r²SCAN": 4.33, "PBEsol": 3.76, "RPBE": 4.16}], "agreement": {"margin": 0.05, "all methods": {"on_each_member's_sign": {"agree": 4, "disagree": 0}, "on_each_pair's_order": {"agree": 6, "disagree": 0}}, "PBEsol against r²SCAN": {"on_each_member's_sign": {"agree": 4, "disagree": 0}, "on_each_pair's_order": {"agree": 6, "disagree": 0}, "mean_difference": -0.3, "mean_absolute_difference_as_percent_of_the_mean_size": 8.3, "mean_absolute_difference_in_changes_between_members_as_percent_of_their_mean_size": 13.6}, "RPBE against r²SCAN": {"on_each_member's_sign": {"agree": 4, "disagree": 0}, "on_each_pair's_order": {"agree": 6, "disagree": 0}, "mean_difference": -0.103, "mean_absolute_difference_as_percent_of_the_mean_size": 3.3, "mean_absolute_difference_in_changes_between_members_as_percent_of_their_mean_size": 8.8}}}]}